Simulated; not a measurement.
{"formula": "CsCrSn2Br8", "space_group": "P-1", "property": "relaxed structure and formation energy", "method": {"name": "r²SCAN+U+rVV10 (U = 1 eV on Cr)", "program": "dft", "known_error": "On oxides and halides with a U in our tests, it missed measured formation enthalpies by 0.03 eV per atom and volumes by 2% on average. Its competing phases and elements may have used any of our builds. Put on one zero, their energies agreed within 0.13 meV per atom in nine of ten, but about one magnetic run in fifty ended in another state."}, "notes": ["A learned potential took the relaxation's first steps, and DFT finished it. No distortion of lower symmetry was looked for, except any that an order of spins or orbitals brings, so the crystal may be unstable against one.", "The values with spin–orbit coupling rest on a further run, with no atom moved and the spins started along c. All the others leave it out.", "The hull is built from a list of measured and predicted phases of these elements, in the same method. Most of those were relaxed by a learned potential and then loosely by DFT, which in a few left the potential's cell as it was.", "The energies of the metals with a U, and of O₂, F₂ and Cl₂, each have a shift that is fitted to measured formation enthalpies.", "A label such as Br1 counts that element's sites, in the structure's order.", "The formation energy is relative to bcc Cs, Cr's fitted energy, grey Sn and solid Br₂.", "Our list of phases has no other structure of this formula, so none was compared.", "Its gap is called direct or indirect in the zone of the magnetic cell, which is twice as large as the crystal's primitive cell and folds its bands.", "In our tests on five chlorides and bromides, the gap in r²SCAN with a U was up to 1.5 eV too narrow.", "r²SCAN+U+rVV10 can choose the wrong magnetic order, or give one to a crystal that really has none."], "values": {"formation_energy_eV_per_atom": -1.096, "energy_above_hull_meV_per_atom": 22, "band_gap_eV": 1.55, "gap_is_direct": false, "least_direct_gap_eV": 1.71, "density_g_per_cm3": 4.45, "volume_Å3_per_atom": 33.03, "magnetic_order": "antiferromagnetic", "kind_of_order_is_decided_in_this_method": true, "net_moment_μB_per_formula_unit": 0.0, "formation_energy_with_spin_orbit_eV_per_atom": -1.089, "band_gap_with_spin_orbit_eV": 1.53, "dimensions_of_bonding": 3, "is_polar": false, "nearest_neighbours_Å": {"Cr–Br": 2.51, "Sn–Br": 2.74, "Cs–Br": 3.56}, "neighbours": {"Cs": "12 Br at 3.56 to 4.17 Å", "Cr": "6 Br (2 at 2.51, 2 at 2.52 and 2 at 2.54 Å) [CrBr₆ octahedron]", "Sn": "6 Br at 2.74 to 3.33 Å [1 more Br at 3.63 Å]", "Br1": "1 Cr at 2.54 Å, 1 Sn at 2.93 Å (Cr–Br–Sn 86°) and 2 Cs at 3.92 and 3.95 Å", "Br2": "1 Cr at 2.52 Å, 1 Sn at 2.97 Å (Cr–Br–Sn 86°) and 1 Cs at 3.76 Å", "Br3": "1 Cr at 2.51 Å, 2 Sn at 3.12 and 3.33 Å and 1 Cs at 3.56 Å", "Br4": "2 Sn at 2.74 and 3.01 Å (99° apart) and 2 Cs at 3.73 and 4.17 Å"}, "shortest_distances_of_other_pairs_Å": {"Cr–Sn": 3.76}, "lowest_mixture_of_other_formulas": [{"formula": "CsSn2Br5", "space_group": "I4/mcm", "share_of_atoms": 0.667, "formation_energy_eV_per_atom": -1.18, "structure_is_from": "the Materials Project"}, {"formula": "CrBr3", "space_group": "R-3", "share_of_atoms": 0.333, "formation_energy_eV_per_atom": -0.996, "structure_is_from": "the Materials Project"}], "energy_above_that_mixture_meV_per_atom": 22}, "structure": {"cell": {"a": 7.099, "b": 6.968, "c": 8.379, "alpha": 73, "beta": 89.34, "gamma": 90.56}, "sites": [["Cs", "1a", 0, 0, 0], ["Cr", "1g", 0, 0.5, 0.5], ["Sn", "2i", 0.4495, 0.4952, 0.2602], ["Br", "2i", 0.0463, 0.424, 0.224], ["Br", "2i", 0.2458, 0.7753, 0.406], ["Br", "2i", 0.2481, 0.2473, 0.6238], ["Br", "2i", 0.4643, 0.7752, 0.9528]], "relaxed_in": "r²SCAN+U+rVV10 (U = 1 eV on Cr)", "before_relaxation": {"source": "a calculated one from the Alexandria database", "space_group": "P-1", "cell": {"a": 7.369, "b": 7.561, "c": 8.419, "alpha": 74.57, "beta": 87, "gamma": 87.84}, "sites": [["Cs", "1a", 0, 0, 0], ["Cr", "1g", 0, 0.5, 0.5], ["Sn", "2i", 0.4463, 0.4959, 0.26], ["Br", "2i", 0.0677, 0.4246, 0.226], ["Br", "2i", 0.2311, 0.7509, 0.4144], ["Br", "2i", 0.2492, 0.2751, 0.6246], ["Br", "2i", 0.4579, 0.7634, 0.9614]]}}, "notes_on_the_results": {"notes": ["Through its 6 Br, Cr shares faces with 2 Sn, and corners with 2 Sn. Through its 6 Br, Sn shares a face with 1 Cr, edges with 2 Sn, and a corner with 1 Cr. That count leaves out Cs.", "Occupations of the d shells' natural orbitals, out of 1 for each spin, with U = 1 eV on Cr: Cr, majority 0.99 × 3, 0.43, 0.42 and minority 0.26, 0.25, 0.08, 0.07 × 2."]}, "run_times": {"relaxation_and_ground_state": ["The learned potential PET-OMat, first guess at the structure, which DFT may not use (12 atoms): 9 s on 4 vCPUs (AMD EPYC).", "r²SCAN+U+rVV10 single point, 22 runs (spin-polarised): from 6 s (12 atoms, 32 k-points, light settings) to 87 s (24 atoms, 48 k-points) on 16 vCPUs, summing to 7.6 min.", "r²SCAN+U+rVV10 single point (12 atoms, 24 k-points, light settings): 27 s on 4 vCPUs (Intel Xeon).", "r²SCAN+U+rVV10 relaxation, 2 runs (12 atoms, 24 k-points, spin-polarised): 16 s (2 steps) and 34 s (12 steps) on 16 vCPUs (Intel Xeon).", "r²SCAN+U+rVV10 single point with band energies, 3 runs (24 atoms, spin-polarised): from 25 s (12 k-points, bands at 14 k-points) to 88 s (48 k-points, bands at 37 k-points) on 16 vCPUs, summing to 3.0 min.", "r²SCAN+U+rVV10+SOC single point with band energies (24 atoms, 12 k-points, bands at 14 k-points): 1.9 min on 16 vCPUs (Intel Xeon).", "Together these used 3.6 vCPU-hours."]}}